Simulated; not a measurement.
{"formula": "Ir", "space_group": "Fm-3m", "property": "relaxed structure and ground state", "method": {"name": "PBE", "program": "dft", "in_general": "The crystal is relaxed with density functional theory in a plane-wave PAW code, using PBE, a GGA functional, with spin. DFT starts from a learned potential's guess (PET-MAD or PET-OMat) where that lies near the starting structure, and from the starting structure too where the guess goes far. A few collinear magnetic orders are tried wherever a moment survives, and the relaxation keeps the starting symmetry unless such an order lowers it. All this is at 0 K, for perfectly ordered crystals, without zero-point energy, spin–orbit coupling, a Hubbard U or long-range dispersion forces."}, "structure": {"cell": {"a": 3.871}, "sites": [["Ir", "4a", 0, 0, 0]], "relaxed_in": "PBE", "starting_structure": "a measured one from the Crystallography Open Database", "before_relaxation": {"space_group": "Fm-3m", "cell": {"a": 3.839}, "sites": [["Ir", "4a", 0, 0, 0]]}}, "values": {"volume_Å3_per_atom": 14.5, "density_g_per_cm3": 22.02, "formation_energy_eV_per_atom": 0.0, "band_gap_eV": 0.0, "magnetic_order": "none"}, "measured": ["Measured at an unlisted temperature: a = 3.839 Å (Wyckoff, Crystal Structures, volume 1, 1963; COD 9008470). The relaxed volume is 2.5% larger."], "notes_on_the_results": {"notes": ["Relaxed Ir: space group Fm-3m, 1 atom in the primitive cell, 14.50 Å³ per atom, 22.02 g/cm³", "Neighbours: Ir has 12 Ir at 2.74 Å [cuboctahedron].", "Formation energy: 0.000 eV per atom, from fcc Ir (space group Fm-3m).", "Magnetism: no moments. No lower state came from starting with parallel or opposed spins.", "Band gap (PBE): none, so it is a metal. The density of states at the Fermi level, averaged over about 0.1 eV, is 0.95 per eV per atom."]}, "run_times": {"this_calculation": ["PBE single point, 6 runs: from 1 s (1 atom, 15×15×15 k-mesh, spin-polarised, light settings) to 4 s (2 atoms, 2,048 k-points, spin-polarised, light settings) on 4 vCPUs, summing to 13 s.", "PBE relaxation, 2 runs (1 atom): 6 s (18×18×18 k-mesh, 5 steps) and 6 s (24×24×24 k-mesh, 4 steps) on 4 vCPUs.", "PBE single point with band energies (1 atom, 14×14×14 k-mesh, bands at 413 k-points): 2 s on 4 vCPUs (Intel Xeon).", "Together these used 1.8 vCPU-minutes."]}}